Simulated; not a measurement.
{"formula": "C13H16O2", "space_group": "P2_1", "property": "Bader charges", "method": {"name": "r²SCAN+rVV10, with Bader's analysis of the density", "program": "our DFT code", "known_error": "In our tests on over 100 crystals, our DFT code's and VASP's mean charges of an element differed by 0.01 e in the median, and by about 0.3 e at most, in perchlorates, where our DFT code's match a calculation with all the electrons."}, "notes": ["Sites are numbered by element in the order of the structure's list, and are given only where an element's atoms differ by 0.05 e or more.", "A Bader charge is not an oxidation state: in a salt it's usually smaller, and in an alloy it also counts how the atoms share the space.", "Our own script averages the atoms' charges, and gives any maximum of the density on a bond between two like atoms of a non-metal or metalloid to those atoms.", "The remaining notes are on the crystal's structure and ground state.", "In a crystal of molecules, the gap in r²SCAN+rVV10 was typically 35 to 45% narrower than by G₀W₀ in our tests."], "structure": {"cell": {"a": 6.62, "b": 11.864, "c": 6.825, "beta": 109.35}, "sites": [["C", "2a", 0.0098, 0, 0.2537], ["C", "2a", 0.0217, 0.9708, 0.0499], ["C", "2a", 0.1171, 0.5132, 0.126], ["C", "2a", 0.1594, 0.584, 0.7385], ["C", "2a", 0.2261, 0.6632, 0.9244], ["C", "2a", 0.2869, 0.5957, 0.13], ["C", "2a", 0.3199, 0.3028, 0.5355], ["C", "2a", 0.3473, 0.6793, 0.3117], ["C", "2a", 0.3479, 0.1428, 0.8093], ["C", "2a", 0.3779, 0.1852, 0.0293], ["C", "2a", 0.4079, 0.7448, 0.9269], ["C", "2a", 0.4593, 0.2377, 0.7199], ["C", "2a", 0.4914, 0.0392, 0.8279], ["H", "2a", 0.0871, 0.7155, 0.9181], ["H", "2a", 0.1461, 0.9113, 0.0494], ["H", "2a", 0.0998, 0.63, 0.5918], ["H", "2a", 0.1088, 0.4852, 0.2751], ["H", "2a", 0.1819, 0.1279, 0.7145], ["H", "2a", 0.1819, 0.3394, 0.5659], ["H", "2a", 0.2235, 0.7407, 0.3101], ["H", "2a", 0.2574, 0.2476, 0.0322], ["H", "2a", 0.296, 0.5334, 0.7319], ["H", "2a", 0.2616, 0.2473, 0.4007], ["H", "2a", 0.3609, 0.7995, 0.7902], ["H", "2a", 0.3946, 0.633, 0.4587], ["H", "2a", 0.3762, 0.1167, 0.1356], ["H", "2a", 0.4133, 0.3702, 0.4974], ["H", "2a", 0.4479, 0.9924, 0.6822], ["H", "2a", 0.4866, 0.9814, 0.9504], ["O", "2a", 0.1261, 0.9547, 0.413], ["O", "2a", 0.4538, 0.8151, 0.1078]], "relaxed_in": "r²SCAN+rVV10", "starting_structure": "a measured one from the Crystallography Open Database"}, "values": {"mean_charges_e": {"C": 0.14, "H": 0.03, "O": -1.14}, "charges_of_unlike_sites_e": {"C1": 0.99, "C2": -0.07, "C3": -0.08, "C4": -0.04, "C5": 0.02, "C6": 0.05, "C7": -0.02, "C8": -0.01, "C9": 0.01, "C10": 0.0, "C11": 0.48, "C12": 0.47, "C13": -0.02, "H1": 0.0, "H2": 0.11, "H3": 0.03, "H4": 0.07, "H5": 0.02, "H6": 0.03, "H7": 0.03, "H8": 0.01, "H9": 0.04, "H10": 0.01, "H11": 0.04, "H12": 0.0, "H13": 0.01, "H14": 0.02, "H15": 0.03, "H16": 0.04, "O1": -1.2, "O2": -1.08}, "mean_basin_volumes_Å3": {"C": 8.2, "H": 6.8, "O": 16.6}}, "ground_state": {"method": "r²SCAN+rVV10", "program": "our DFT code", "energy_above_hull_meV_per_atom": 154, "magnetic_order": "none"}, "notes_on_the_results": {"notes": ["The remaining notes are on the crystal's structure and ground state.", "Its volume ends 8% smaller than in the measured structure from which it began. The calculation leaves out thermal and zero-point expansion."]}, "run_times": {"this_property": ["Our DFT code, r²SCAN+rVV10 single point with Bader charges (62 atoms, 90 k-points): 24 s on 16 vCPUs (AMD EPYC)."]}}